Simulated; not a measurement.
{"formula": "Mg10ZnIn6", "space_group": "P-31m", "property": "relaxed structure and formation energy", "method": {"name": "r²SCAN", "program": "dft", "known_error": "On alloys and other crystals with few anions or none in our tests, it missed measured formation enthalpies by 0.05 eV per atom and volumes by 1.5% on average. Its competing phases and elements may have used any of our builds. Put on one zero, their energies agreed within 0.13 meV per atom in nine of ten, but about one magnetic run in fifty ended in another state."}, "notes": ["A learned potential took the relaxation's first steps, and DFT finished it. No distortion of lower symmetry was looked for, except any that an order of spins or orbitals brings, so the crystal may be unstable against one.", "The hull is built from a list of measured and predicted phases of these elements, in the same method. Most of those were relaxed by a learned potential and then loosely by DFT, which in a few left the potential's cell as it was.", "The states at the Fermi level are averaged over about 0.1 eV.", "A label such as Mg1 counts that element's sites, in the structure's order.", "The formation energy is relative to hcp Mg, hcp Zn and tetragonal In.", "Our list of phases has no other structure of this formula, so none was compared."], "values": {"formation_energy_eV_per_atom": -0.073, "energy_above_hull_meV_per_atom": 62, "cohesive_energy_eV_per_atom": 2.01, "band_gap_eV": 0.0, "states_at_fermi_level_per_eV_per_atom": 0.41, "unenhanced_sommerfeld_coefficient_mJ_per_K2_per_mol_of_atoms": 0.98, "density_g_per_cm3": 4.28, "volume_Å3_per_atom": 22.75, "magnetic_order": "none", "dimensions_of_bonding": 3, "is_polar": false, "nearest_neighbours_Å": {"Mg–Zn": 2.79, "Mg–In": 2.95, "Mg–Mg": 3.01}, "neighbours": {"Mg1": "8 Mg (2 at 3.01 and 6 at 3.62 Å) and 6 In at 3.04 Å", "Mg2": "8 Mg (2 at 3.01 and 6 at 3.50 Å) and 6 In at 3.09 Å", "Mg3": "1 Zn at 2.79 Å, 5 In at 2.95 to 3.28 Å and 6 Mg (2 at 3.50, 2 at 3.54 and 2 at 3.62 Å)", "Zn": "6 Mg at 2.79 Å [octahedron]", "In": "9 Mg at 2.95 to 3.28 Å and 1 In at 3.49 Å"}, "shortest_distances_of_other_pairs_Å": {"Zn–In": 3.64}, "lowest_mixture_of_other_formulas": [{"formula": "Mg2In", "space_group": "P-62m", "share_of_atoms": 0.618, "formation_energy_eV_per_atom": -0.13, "structure_is_from": "the Materials Project"}, {"formula": "MgIn", "space_group": "P4/mmm", "share_of_atoms": 0.294, "formation_energy_eV_per_atom": -0.136, "structure_is_from": "the Materials Project"}, {"formula": "MgZn2", "space_group": "P6_3/mmc", "share_of_atoms": 0.088, "formation_energy_eV_per_atom": -0.165, "structure_is_from": "the Materials Project"}], "energy_above_that_mixture_meV_per_atom": 62}, "structure": {"cell": {"a": 8.611, "c": 6.022}, "sites": [["Mg", "2c", "1/3", "2/3", 0], ["Mg", "2d", "1/3", "2/3", 0.5], ["Mg", "6k", 0.2611, 0, 0.2732], ["Zn", "1a", 0, 0, 0], ["In", "6k", 0.3873, 0, 0.759]], "relaxed_in": "r²SCAN", "before_relaxation": {"source": "a calculated one from the Alexandria database", "space_group": "P-31m", "cell": {"a": 8.621, "c": 6.167}, "sites": [["Mg", "2c", "1/3", "2/3", 0], ["Mg", "2d", "1/3", "2/3", 0.5], ["Mg", "6k", 0.2556, 0, 0.2865], ["Zn", "1a", 0, 0, 0], ["In", "6k", 0.3892, 0, 0.764]]}}, "notes_on_the_results": {"notes": ["No lower state came from starting with parallel or opposed spins."]}, "run_times": {"relaxation_and_ground_state": ["The learned potential PET-MAD, first guess at the structure, which DFT may not use (17 atoms): 15 s on 4 vCPUs (AMD EPYC).", "r²SCAN single point, 2 runs (17 atoms): 16 s (96 k-points, light settings) and 35 s (36 k-points, spin-polarised) on 4 vCPUs (Intel Xeon).", "r²SCAN single point, 8 runs: from 6 s to 25 s (both of those: 17 atoms, 96 k-points, spin-polarised, light settings) on 16 vCPUs, summing to 92 s.", "r²SCAN relaxation, 2 runs (17 atoms, 4 steps): 7 s (96 k-points) and 15 s (324 k-points) on 16 vCPUs (AMD EPYC).", "r²SCAN single point with band energies (17 atoms, 175 k-points, bands at 90 k-points): 27 s on 16 vCPUs (Intel Xeon).", "Together these used 42 vCPU-minutes."]}}